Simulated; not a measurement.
{"formula": "PaPu4O10", "space_group": "I4/m", "property": "plasma frequency and Fermi velocity", "method": {"name": "r²SCAN+U (U = 1 eV on Pu)", "program": "The DFT code and BoltzTraP2 26.3.1", "known_error": "In our tests on 28 metals, its plasma frequencies missed the measured ones by 13% in the median and were mostly too high, most of all in the magnets Fe and FeSn, at 1.7 and 2.6 times the measured."}, "notes": ["BoltzTraP2 interpolated the bands from 1668 irreducible k-points. The sums over the Fermi surface are at 300 K, without spin–orbit coupling, averaged over magnetic domains. The plasma frequency is Drude's, unscreened. All electrons are taken to have one mean free path λ, which isn't calculated. Correlations that make electrons heavier are left out.", "In reality an actinide's 5f bands are much changed by spin–orbit coupling and by correlation, which are left out, so these figures are only a rough guide wherever those bands reach the Fermi level.", "These figures depend on the U, and this method can leave a real Mott insulator metallic.", "These are the figures of the magnetic order that is given, and can change much with that order.", "The remaining notes are on the crystal's structure and ground state.", "Few compounds of Pa have been made, so a missing competing phase is likelier than usual.", "r²SCAN+U can choose the wrong magnetic order, or give one to a crystal that really has none."], "caution": "The crystal's structure or ground state is in some doubt; see the notes after the results.", "values": {"plasma_frequency_eV": 0.65, "rms_fermi_velocity_1e5_m_per_s": 0.66, "resistivity_times_mean_free_path_1e-16_ohm_m2": 85.8, "lowest_plasma_frequency_eV": 0.61, "highest_plasma_frequency_eV": 0.71, "resistivity_times_mean_free_path_along_best_axis_1e-16_ohm_m2": 73.4, "resistivity_times_mean_free_path_along_worst_axis_1e-16_ohm_m2": 93.7, "spin_polarisation_of_current_percent": 100}, "structure": {"cell": {"a": 8.591, "c": 5.413}, "sites": [["Pa", "2a", 0, 0, 0], ["Pu", "8h", 0.1992, 0.4007, 0], ["O", "4d", 0, 0.5, 0.25], ["O", "16i", 0.099, 0.1946, 0.2453]], "relaxed_in": "r²SCAN+U (U = 1 eV on Pu)", "starting_structure": "a calculated one from the Alexandria database"}, "ground_state": {"method": "r²SCAN+U", "program": "dft", "energy_above_hull_meV_per_atom": 1, "magnetic_order": "ferromagnetic", "kind_of_order_is_decided_in_this_method": false}, "notes_on_the_results": {"notes": ["The plasma frequency is 0.61 eV in the ab plane and 0.71 along c, with a root mean square of 0.65.", "The resistivity times λ is 93.7 × 10⁻¹⁶ Ω m² in the ab plane and 73.4 along c, with a harmonic mean of 85.8.", "The mean plasma frequency is 0.65 eV for the majority spin and 0.00 eV for the minority spin, which add in squares. In these sums the two spins have 0.49 and 0.00 states per eV and atom. With one relaxation time, the current's spin polarisation is 100%, in favour of the majority spin.", "The remaining notes are on the crystal's structure and ground state.", "The ground state's moments on plutonium are the spins alone, without the orbital moments that spin–orbit coupling brings. The real moments on plutonium, and their order, may be quite different, or they may vanish.", "The magnetic order is undecided, since the lowest states are too close to rank with confidence.", "An order of the f orbitals strains the crystal by up to 0.3% and shifts atoms by up to 0.02 Å, which is averaged out in the structure that is given.", "The ground state's Fermi level lies about 0.2 eV above a gap of about 0.9 eV, with 1 electron between them for every 15 atoms. r²SCAN puts the filled 5f levels of protactinium too high and the empty ones too low, which can close a gap, and then makes its magnetic order unreliable. Such salts are usually insulators, so the real crystal may well have a gap."]}, "run_times": {"this_property": ["r²SCAN+U single point with band energies, 8 runs (15 atoms, 640 k-points, spin-polarised): from 6.7 min (bands at 302 k-points) to 14 min (bands at 556 k-points) on 16 vCPUs (Intel Xeon), summing to 74 min.", "BoltzTraP2, band interpolation and Boltzmann transport, 3 runs (15 atoms, 6 bands): from 3 s (221 irreducible k-points) to 12 s (1,668 irreducible k-points) on 4 vCPUs (AMD EPYC), summing to 19 s.", "Together these used 20 vCPU-hours."]}}